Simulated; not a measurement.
{"formula": "Ru2TiGe", "space_group": "Fm-3m", "property": "phonon spectrum", "method": {"name": "harmonic phonons by finite displacements in r²SCAN", "program": "The DFT code for the forces and phonopy 4.13 for the interpolation, with our own scripts for the force constants and sums", "known_error": "In our tests on crystals that r²SCAN makes metals without moments, the entropy at 298 K was typically 2% from the measured one and at worst 13% too low (13 crystals), the highest optical frequency at Γ, without any longitudinal shift, typically 4% and at worst 14% (14), and the zone's boundary wasn't tested."}, "notes": ["The force constants are from frozen waves at 6 distinct wavevectors, on a superlattice that is at least 12 Å across.", "The electrons are smeared by 0.15 eV, which weakens any anomaly that comes from the Fermi surface.", "The sums over the modes are given whether or not the crystal survives to each temperature, and leave out anharmonicity, thermal expansion and the electrons' part.", "The k-points can move a metal's low modes far: in our tests a denser mesh raised one by half in one metal, and made a large imaginary one real in another.", "An instability that the Fermi surface causes between the calculated wavevectors could be missed, as could a weak one to a uniform strain.", "The Debye temperature is that of a Debye spectrum with the same mean frequency, and can lie far from the usual one, which rests on the sound waves.", "The dispersion's lines are in the reciprocal axes of the conventional cell, and run from Γ up to the wave that doubles the primitive cell. A point with * is interpolated, which is least sure for the lowest branches, and can make a real mode imaginary.", "The remaining notes are on the crystal's structure and ground state.", "In an intermetallic compound, boride, carbide or silicide of a transition metal, the gap in r²SCAN can be too wide as well as too narrow."], "caution": "Some of these results are doubtful; see the notes after them.", "structure": {"cell": {"a": 6.039}, "sites": [["Ru", "8c", 0.25, 0.25, 0.25], ["Ti", "4a", 0, 0, 0], ["Ge", "4b", 0.5, 0.5, 0.5]], "relaxed_in": "r²SCAN", "starting_structure": "a calculated one from the Materials Cloud three-dimensional crystals database, as copied in the data set Massive Atomic Diversity"}, "values": {"has_imaginary_modes": false, "highest_frequency_cm-1": 364, "optical_frequencies_at_gamma_cm-1": [207, 207, 207, 248, 248, 248, 251, 251, 251], "frequencies_at_zone_boundary_cm-1": {"X": [151, 151, 159, 159, 161, 165, 203, 203, 246, 276, 276, 345], "L": [154, 154, 157, 157, 200, 210, 229, 229, 235, 257, 257, 304]}, "dispersion_cm-1": {"(ζ, 0, 0)": {"ζ = 0": [0, 0, 0, 207, 207, 207, 248, 248, 248, 251, 251, 251], "ζ = 1/4*": [49, 49, 95, 201, 201, 214, 238, 238, 241, 259, 259, 288], "ζ = 1/2": [95, 95, 162, 184, 184, 204, 218, 226, 226, 267, 267, 350], "ζ = 3/4*": [132, 132, 167, 167, 175, 182, 212, 212, 219, 274, 274, 361], "ζ = 1": [151, 151, 159, 159, 161, 165, 203, 203, 246, 276, 276, 345]}, "(ζ, ζ, 0)": {"ζ = 0": [0, 0, 0, 207, 207, 207, 248, 248, 248, 251, 251, 251], "ζ = 1/4*": [68, 80, 120, 198, 198, 213, 233, 236, 246, 260, 262, 297], "ζ = 1/2": [122, 123, 170, 187, 205, 207, 208, 210, 239, 258, 277, 315], "ζ = 3/4*": [149, 153, 170, 171, 171, 176, 203, 205, 251, 265, 288, 320], "ζ = 1": [151, 151, 159, 159, 161, 165, 203, 203, 246, 276, 276, 345]}, "(ζ, ζ, ζ)": {"ζ = 0": [0, 0, 0, 207, 207, 207, 248, 248, 248, 251, 251, 251], "ζ = 1/8*": [51, 51, 74, 206, 208, 208, 243, 243, 245, 257, 257, 270], "ζ = 1/4*": [90, 90, 138, 201, 201, 202, 236, 236, 239, 262, 262, 301], "ζ = 3/8*": [124, 124, 181, 183, 183, 214, 226, 231, 231, 260, 260, 309], "ζ = 1/2": [154, 154, 157, 157, 200, 210, 229, 229, 235, 257, 257, 304]}}, "density_of_states": {"bin_width_cm-1": 20, "percent_of_modes": [0, 0, 0, 1, 1, 3, 5, 8, 15, 13, 15, 10, 6, 12, 3, 4, 2, 1, 0]}, "mean_frequency_cm-1": 209, "mean_frequency_by_element_cm-1": {"Ru": 193, "Ti": 259, "Ge": 191}, "debye_temperature_of_the_mean_frequency_K": 401, "widest_gap_cm-1": 0, "zero_point_energy_meV_per_atom": 38.9, "vibrational_free_energy_meV_per_atom": {"50 K": 39, "100 K": 37, "200 K": 24, "298 K": 1, "600 K": -112, "1000 K": -321}, "vibrational_entropy_J_per_K_mol_atoms": {"50 K": 1.1, "100 K": 6.4, "200 K": 18.2, "298 K": 26.9, "600 K": 43.5, "1000 K": 56.1}, "isochoric_heat_capacity_J_per_K_mol_atoms": {"50 K": 3.4, "100 K": 12.6, "200 K": 20.6, "298 K": 22.8, "600 K": 24.4, "1000 K": 24.7}, "isochoric_specific_heat_at_298_K_J_per_g_K": 0.283, "mean_on_site_force_constant_N_per_m": {"Ru": 236, "Ti": 198, "Ge": 166}, "rms_displacement_along_one_axis_at_298_K_Å": {"Ru": 0.052, "Ti": 0.057, "Ge": 0.06}, "rms_displacement_along_one_axis_at_0_K_Å": {"Ru": 0.031, "Ti": 0.038, "Ge": 0.036}}, "measured": ["Measured: Debye temperature 487 K (polycrystal, calorimetric, low-temperature heat capacity)."], "ground_state": {"method": "r²SCAN", "program": "dft", "energy_above_hull_meV_per_atom": 0, "magnetic_order": "none"}, "notes_on_the_results": {"notes": ["The zone's boundary is listed only where a wave doubles the cell. The softest mode there has 100% of its kinetic energy on Ru, and moves the atoms mostly across the wavevector. Ru moves furthest.", "The spectrum has no gap wider than 6 cm⁻¹.", "It's calculated as a metal, without LO–TO splitting, so if the real crystal has a gap, the top of each band of modes may be too low."]}, "run_times": {"this_property": ["r²SCAN single point (4 atoms, 3,456 k-points): 9 s on 4 vCPUs (AMD EPYC).", "r²SCAN single point, 11 runs: from 27 s (4 atoms, 3,456 k-points) to 2.4 min (16 atoms, 864 k-points) on 16 vCPUs (AMD EPYC), summing to 15 min.", "phonopy, phonon spectrum and thermal properties from given force constants (4 atoms): 2 s on 4 vCPUs (Intel Xeon).", "phonopy, phonon density of states from given force constants (4 atoms): 2 s on 4 vCPUs (Intel Xeon).", "phonopy, phonon dispersion from given force constants (4 atoms): 2 s on 4 vCPUs (Intel Xeon).", "Together these used 3.9 vCPU-hours."]}}